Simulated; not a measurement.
{"step": "CH3N(CH2)CH3* + O* → CH3N(CH)CH3* + OH*", "face": "W(110)", "about": "Part of a network of reactions for the thermal atomic layer deposition of W on itself. The slab was cut from the crystal at rev-vdW-DF2's lattice (a = 3.172 Å), and is 6.7 Å thick, with its lowest 50% of atoms held. In rev-vdW-DF2's tests of this slab with Cl, CO and an adatom, a finer k-mesh than the energies' moved an energy of adsorption by up to 0.04 eV (2.1%), a wider cell (where the site was the same) by 0.010 eV (0.5%), and more held layers by 0.02 eV (0.8%), where the percentages are of those energies' mean size.", "method": "Plane-wave PAW DFT in our DFT code. rev-vdW-DF2 made the structures and vibrations, from starts that learned potentials proposed, and r²SCAN+rVV10, optB88-vdW and RPBE are single points on those structures. optB88-vdW is close kin to rev-vdW-DF2, so their agreement shows little, and RPBE has no dispersion, so it binds large fragments too weakly. A star marks what is adsorbed. Each fragment is alone in its cell on a clean face, where a film that grows is crowded and rough. Energies are electronic, with no zero-point energy unless they say so. The slab is W64, with its lowest 32 atoms held, in a cell of 1.14 nm² by 25 Å, with a dipole correction. Its k-mesh is 3×3 for structures and 3×3 for energies, which are extrapolated from a Gaussian smearing of 0.2 eV. Each energy had a search for lower electronic states. rev-vdW-DF2's also tested for a magnet, and the other methods have spin only where it found one. Wavenumbers are with the slab held still, so by the reduced mass the stretch of a bond to one of its atoms is too low, by up to about half where that atom is much the lighter. Reactants and products are each at their lowest found, and apart, from runs that aren't among those timed here. Atoms count as bonded within 1.22 times the sum of their covalent radii plus 0.1 Å, and hollows of different stacking aren't told apart.", "search": "The learned potential PET-MAD began 18 scans and 40 guesses with the bonds half made, and refined the lowest, which it also tried at 24 other places. Another learned potential climbed from 32 copies of the lowest tops. DFT tried 3 of the lowest paths, and a lower one may exist. Moves between sites and conformers are taken to be faster than the step. One calculator jumped between all these structures, which is the likely cause of any warning on its trajectory's energy.", "known_errors": ["Against 15 barriers of small molecules on Ru, Rh, Ir and NiAl, derived from measurements (three are those of functionals that match molecular beams, one of them RPBE), the mean absolute error was 0.41 eV (46% of the mean size) in rev-vdW-DF2, 0.50 (55%) in r²SCAN+rVV10, 0.35 (39%) in optB88-vdW and 0.16 (18%) in RPBE. On average rev-vdW-DF2 put the 7 from the gas 0.56 eV (77%) too low, the 5 splittings on the surface 0.29 eV (31%) too low and the 3 recombinations 0.28 eV (22%) too high. In rev-vdW-DF2, 29 differences between them of over 0.2 eV (0.87 on average) were 58% off, and 86% had the right sign. So rev-vdW-DF2 missed our pass mark (0.2 eV and 25%, with differences under 50% off and 85% right in sign). RPBE met it. Trends between faces are barely tested. No measured case had a halogen, a precursor or a large ligand, or was on Mo or a silicide.", "A random 162 steps were searched again on PET-MAD alone, about three times as hard and from another seed. In rev-vdW-DF2 its top was over 0.1 eV lower (about 14% of a typical barrier) in 24, and that much higher in 11. Only 10 of the lower ones were converged saddles that lead to the products, and those were at most 0.5 eV lower.", "As a test of the program alone, VASP made r²SCAN+rVV10 single points on the same structures for 1099 steps of smaller fragments without spin. Its barriers differed from our DFT code's by a mean 0.004 eV (0.6% of their mean size), and by at most 0.03."], "outcome": "The top is a saddle that was converged on DFT's forces, with a negative curvature along its mode. DFT relaxations from its two sides gave the structures before and after it. Those could stop at 0.05 eV/Å, so either may be a shelf and no true minimum.", "top_above_the_reactants_eV": {"rev-vdW-DF2": 1.35, "r²SCAN+rVV10": 1.42, "optB88-vdW": 1.44, "RPBE": 1.41, "range": "0.09 eV, 6% of their mean size (0.09 eV without RPBE)"}, "reaction_energy_eV": {"rev-vdW-DF2": 0.79, "r²SCAN+rVV10": 0.81, "optB88-vdW": 0.84, "RPBE": 0.82, "range": "0.05 eV, 6% of their mean size (0.05 eV without RPBE)", "signs": "agree"}, "rates": {"about": "By transition-state theory, at kT/h over the highest in free energy of the top and the two sides, with no tunnelling, diffusion or count of equivalent paths. Where two fragments meet, a constant is per site, and is to be multiplied by both coverages. The adsorbate's atoms vibrate harmonically on a rigid slab, with imaginary modes and those under 50 cm⁻¹ raised to that, which understates the entropy of what is loosely bound.", "°C": [200, 300, 400], "forward": {"rev-vdW-DF2_zero_point_change_to_the_top_eV": -0.14, "rev-vdW-DF2_prefactor_over_the_top_at_300_°C_per_s": "6.1e+12", "log10_rate_constant_per_s": {"rev-vdW-DF2": [-0.2, 2.1, 3.8], "r²SCAN+rVV10": [-0.9, 1.5, 3.2], "optB88-vdW": [-1.1, 1.4, 3.1], "RPBE": [-0.8, 1.6, 3.3], "range": [0.9, 0.7, 0.7], "range_without_RPBE": [0.9, 0.7, 0.7]}}, "backward": {"rev-vdW-DF2_zero_point_change_to_the_top_eV": -0.11, "rev-vdW-DF2_prefactor_over_the_top_at_300_°C_per_s": "5.3e+12", "log10_rate_constant_per_s": {"rev-vdW-DF2": [7.9, 8.8, 9.4], "r²SCAN+rVV10": [7.3, 8.3, 9.0], "optB88-vdW": [7.5, 8.5, 9.1], "RPBE": [7.7, 8.6, 9.2], "range": [0.6, 0.5, 0.4], "range_without_RPBE": [0.6, 0.5, 0.4]}}}, "in_rev-vdW-DF2": {"apart": {"CH3N(CH2)CH3*": "C to 3 W; N to 1 W", "O*": "O to 3 W", "CH3N(CH)CH3*": "C to 3 W; H to 1 W; N to 1 W", "OH*": "O to 3 W"}, "along_the_path": {"before": {"eV_against_the_top_on_the_structures_mesh": -1.26, "parting_C1–H3_Å": 1.11, "forming_H3–O13_Å": 2.34, "bonded": "C to 3 W; H to 1 W; N to 1 W; O to 3 W"}, "top": {"eV_against_the_top_on_the_structures_mesh": 0.0, "parting_C1–H3_Å": 1.55, "forming_H3–O13_Å": 1.23, "bonded": "C to 3 W; H to 1 W (×2); N to 1 W; O to 3 W"}, "after": {"eV_against_the_top_on_the_structures_mesh": -0.39, "parting_C1–H3_Å": 2.58, "forming_H3–O13_Å": 0.98, "bonded": "C to 3 W; H to 1 W; N to 1 W; O to 2 W"}}, "at_the_top": {"bonds_to_the_slab_Å": {"C1–W(s)": [2.17, 2.32, 2.44], "H2–W(s)": [2.16], "H3–W(s)": [2.04], "N4–W(s)": [2.25], "O13–W(s)": [2.1, 2.12, 2.3]}, "own_bonds_Å": {"C1–H2": 1.15, "C1–N4": 1.48, "N4–C5": 1.48, "N4–C9": 1.48, "H3–O13": 1.23}, "bader_charge_e": -1.47, "bader_charges_e": {"C1": -0.45, "N4": -0.99, "C5": 0.29, "C9": 0.29, "O13": -1.14}, "work_function_eV": {"clean": 5.02, "with_it": 4.08}, "d_band_centre_of_the_bonded_atoms_when_clean_eV": 0.0, "largest_move_of_a_slab_atom_Å": 0.12, "wavenumbers_cm-1": "1413i 87 128 165 222 245 262 292 305 334 391 460 483 493 570 670 814 960 986 1071 1084 1138 1152 1200 1216 1371 1394 1397 1405 1418 1431 1439 2500 2882 2903 2942 2978 3026 3032", "structure_Å": "C1 0.00 0.00 1.62; H2 -0.19 -1.03 2.07; H3 -1.51 0.22 1.86; N4 1.15 0.63 2.29; C5 0.81 1.80 3.13; H6 1.73 2.34 3.39; H7 0.29 1.47 4.05; H8 0.14 2.47 2.56; C9 1.97 -0.30 3.09; H10 2.18 -1.22 2.51; H11 1.43 -0.58 4.01; H12 2.93 0.18 3.34; O13 -2.62 -0.01 1.39; W(s) -0.05 -1.68 0.02; W(s) -1.08 1.01 0.03; W(s) 1.69 0.93 0.12; W(s) -2.86 -1.63 0.06; W(s) -3.86 1.01 0.03"}}, "run_times": ["a search for a fragment's poses with the learned potential PET-MAD (76 atoms): 257 s on 16 vCPUs (AMD EPYC).", "a search for a step's saddles with the learned potential PET-MAD (77 atoms): 1,082 s on 16 vCPUs (Intel Xeon).", "rev-vdW-DF2 search for a saddle and its ends in our DFT code, with the learned potential PET-MAD choosing the steps (77 atoms): 1,811 s on 16 vCPUs (AMD EPYC).", "rev-vdW-DF2 relaxation of a slab in our DFT code (64 atoms): 78 s on 16 vCPUs (Intel Xeon).", "rev-vdW-DF2 single point on a slab in our DFT code, with a search for lower electronic states, 3 runs (64 to 77 atoms): 122 to 759 s each on 16 vCPUs (AMD EPYC, Intel Xeon).", "r²SCAN+rVV10 single point on a slab in our DFT code, with a search for lower electronic states, 2 runs (64 to 77 atoms): 151 to 647 s each on 16 vCPUs (AMD EPYC, Intel Xeon).", "optB88-vdW single point on a slab in our DFT code, with a search for lower electronic states, 2 runs (64 to 77 atoms): 45 to 70 s each on 16 vCPUs (AMD EPYC).", "RPBE single point on a slab in our DFT code, with a search for lower electronic states, 2 runs (64 to 77 atoms): 29 to 91 s each on 16 vCPUs (AMD EPYC, Intel Xeon).", "searches for saddles and their ends with a learned potential, and not DFT (77 atoms): 29 s on one shared H100.", "rev-vdW-DF2 force constants of an adsorbate by finite differences in our DFT code, 3 runs (77 atoms): 772 to 1,822 s each on 16 vCPUs (AMD EPYC, Intel Xeon)."]}